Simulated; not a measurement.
{"formula": "Ti8MnSi2", "space_group": "Immm", "property": "Bader charges", "method": {"name": "r²SCAN, with Bader's analysis of the density", "program": "our DFT code", "known_error": "In our tests on over 100 crystals, our DFT code's and VASP's mean charges of an element differed by 0.01 e in the median, and by about 0.3 e at most, in perchlorates, where our DFT code's match a calculation with all the electrons."}, "notes": ["A Bader charge is not an oxidation state: in a salt it's usually smaller, and in an alloy it also counts how the atoms share the space.", "Our own script averages the atoms' charges, and gives any maximum of the density on a bond between two like atoms of a non-metal or metalloid to those atoms.", "Electrons between the atoms, as in an electride, count as an atom's unless the density has a maximum there.", "The remaining notes are on the crystal's structure and ground state.", "r²SCAN can give a metal moments that are too large, or that the real one lacks, and can choose the wrong order."], "structure": {"cell": {"a": 4.47, "b": 5.93, "c": 12.89}, "sites": [["Ti", "4g", 0, 0.2609, 0], ["Ti", "4i", 0, 0, 0.1789], ["Ti", "8l", 0, 0.2355, 0.364], ["Mn", "2b", 0, 0.5, 0.5], ["Si", "4j", 0.5, 0, 0.3143]], "relaxed_in": "r²SCAN", "starting_structure": "a calculated one from the Alexandria database"}, "values": {"mean_charges_e": {"Ti": 0.81, "Mn": -2.22, "Si": -2.14}, "mean_basin_volumes_Å3": {"Ti": 12.5, "Mn": 21.6, "Si": 24.5}}, "ground_state": {"method": "r²SCAN", "program": "our DFT code", "energy_above_hull_meV_per_atom": 79, "magnetic_order": "antiferromagnetic"}, "run_times": {"this_property": ["Our DFT code, r²SCAN single point with Bader charges (22 atoms, 270 k-points, spin-polarised): 3.0 min on 16 vCPUs (AMD EPYC)."]}}